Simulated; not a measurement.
{"material": "amorphous SiO₂/largely crystalline HfO₂ with an oxide layer of 75% Pm and 25% Eu", "family": "dipole layers between amorphous silica and largely crystalline hafnia", "design": {"dopant": "Eu", "codopant": "Pm", "share": 75}, "added_cations_1e14_per_cm2": {"Eu": 1.81, "Pm": 5.44}, "method": "Learned potentials made this structure. NEP89 quenched the two films, and PET-MAD relaxed them, and then, with every mass set to 25 u, melted the middle of the stack at 5000 K, held it at 3200 K for 4.5 ps, cooled it to 1400 K in 9 ps and then to 100 K, and relaxed it. r²SCAN in VASP at 420 eV (PAW, Γ point, dipole correction) then relaxed it for up to 12 steps, towards 0.12 eV/Å. Atoms tagged 0 stayed where the potentials put them, and those tagged 2 moved as one body. A threshold shift is the vacuum step of a blank, which is the same stack with a layer of HfO₂, less this stack's. The learned potential is poor for open 4f shells, so it melted Y in place of Eu, and only the DFT relaxation tells the two apart. There Eu is trivalent, with its 4f electrons held in the core, so their levels are left out of the gap. The learned potential is poor for open 4f shells, so it melted La in place of Pm, and only the DFT relaxation tells the two apart. There Pm is trivalent, with its 4f electrons held in the core, so their levels are left out of the gap. Our DFT code has no PAW file of Eu, Gd or Yb with 4f in the core, so VASP calculated these cells. The undoped ones are our DFT code's.", "check_against_measurements": "This method missed its check: for six elements, differences between mean shifts were 0.32 V off, where 0.25 was allowed and predicting no change gives 0.44. That supports a large change's direction, and not its size. The other quantities are unchecked. No measured shift was compared for Eu. No measured shift was compared for Pm.", "limits": "There is no silicon channel, gate metal or fixed charge, and the layer was put at the interface by hand. The potentials have no explicit long-range electrostatics. PET-MAD's energies favour large dipoles more than r²SCAN's do, so it probably exaggerates differences between layers. The slab's free faces can set its gap. The melt's height is fixed by an assumed volume for each oxide, which the added thickness mostly repeats.", "note": "This is one small glass. Its step scatters from glass to glass by 0.6 to 1.2 V, depending on the layer, so only the mean of many is a prediction. A state's shares are of its weight inside VASP's PAW spheres, and another division would give other shares.", "caution": "Some of these results are doubtful; see the notes after them.", "zero_of_the_shifts": "The blank only adds HfO₂ to HfO₂, which should shift nothing, yet its vacuum step lies 0.26 ± 0.05 V from that of the stack with no layer, for an unknown cause. So the zero of these shifts is unsure by about that much, and those from the blank were mostly more negative than the measured ones.", "threshold_shift_of_all_cells_V": {"mean": -0.5, "standard_error": 0.063, "cells": 128, "mean_from_the_stack_with_no_layer": -0.236}, "r2SCAN": {"vacuum_step_hafnia_less_silica_eV": -1.244, "slab_gap_eV": 3.777, "highest_filled_state_shares": {"O": 0.89, "Si": 0.0, "Hf": 0.07, "Eu": 0.03, "Pm": 0.0}, "lowest_empty_state_shares": {"O": 0.16, "Si": 0.0, "Hf": 0.67, "Eu": 0.02, "Pm": 0.16}, "threshold_shift_V": -0.032, "largest_force_left_eV_per_angstrom": 0.188, "dopants": {"Eu": {"effective_coordination_number": 5.17, "oxygen_bond_angstrom": 2.285, "share_of_its_oxygens_on_Si": 0.27, "share_of_its_oxygens_on_Hf": 0.82}, "Pm": {"effective_coordination_number": 5.32, "oxygen_bond_angstrom": 2.373, "share_of_its_oxygens_on_Si": 0.53, "share_of_its_oxygens_on_Hf": 0.62}}, "Si_O_Si_bridges": 41, "oxygens_on_one_Si": 14, "O_O_bonds": 0}, "structure_from_the_learned_potentials": {"cell_angstrom": [10.5, 10.5, 29.0], "elements": "O O O O O O Si O Si Si Si O O O O O Si Si Si O O O O O O Si Si Si O O O Si O O O O Si O O O O Si O O O O Si Si O O Si Si O O Si O O O O O Si Si Si Si O O O Si O O O Si O O Hf O O Hf Hf Hf O O O Hf O O O O Hf O O O Hf O O Hf O O O O Hf O Hf O O Hf O O O O O O Hf Hf Hf O Hf Hf O O O Hf Hf O Hf O O O Hf O Hf O O O O O O O O Hf Hf O O Hf O Eu O Pm O Pm Pm Pm O Eu O Pm O O O O O O O Pm", "tags": "01000110010010111010110110011101111010000110111101110000110000011010101022221112112112212212212122211122122221112211111112221112121121212122221111111111111111111111", "positions_angstrom": [[2.609, 7.785, 8.159], [3.798, 2.484, 11.949], [5.663, 5.964, 8.376], [4.306, 8.141, 6.21], [8.296, 1.01, 6.047], [10.254, 8.532, 12.763], [10.118, 10.015, 12.134], [8.242, 5.737, 7.371], [5.286, 4.387, 8.309], [9.415, 4.714, 11.592], [10.488, 8.053, 6.324], [6.395, 3.799, 7.3], [9.272, 3.624, 12.715], [2.153, 3.563, 5.59], [5.209, 3.792, 9.807], [1.496, 9.899, 9.08], [9.51, 0.938, 16.078], [8.825, 5.439, 5.884], [1.303, 8.281, 8.92], [3.838, 4.085, 7.648], [4.716, 1.221, 9.984], [2.362, 2.692, 17.75], [0.274, 1.742, 5.88], [8.091, 5.737, 11.824], [6.162, 10.413, 13.225], [6.728, 1.001, 6.377], [0.624, 3.317, 6.125], [4.109, 7.116, 12.416], [7.58, 7.024, 9.69], [9.999, 10.203, 10.504], [6.477, 1.127, 8.005], [5.72, 0.255, 9.183], [6.43, 2.523, 11.72], [6.64, 10.117, 10.418], [9.287, 6.511, 18.616], [6.797, 8.0, 7.395], [0.565, 3.602, 9.309], [1.538, 8.068, 5.807], [9.853, 0.628, 8.075], [2.889, 5.972, 6.135], [6.051, 10.086, 5.953], [1.568, 5.946, 10.903], [0.822, 2.022, 9.704], [4.785, 4.361, 5.231], [6.386, 8.159, 15.255], [1.678, 4.668, 9.903], [1.815, 10.161, 15.892], [0.306, 0.494, 9.366], [9.567, 6.902, 5.586], [9.684, 4.136, 10.067], [7.083, 9.867, 11.994], [7.094, 6.899, 11.209], [9.976, 4.324, 5.555], [4.895, 9.647, 8.275], [7.15, 6.618, 8.188], [6.222, 2.207, 5.394], [2.848, 6.162, 11.87], [1.206, 7.386, 10.257], [7.487, 4.775, 5.121], [0.604, 3.731, 7.679], [3.409, 4.463, 6.113], [5.507, 8.925, 6.957], [6.265, 3.812, 5.68], [5.032, 2.577, 10.917], [4.305, 6.691, 13.988], [0.049, 7.833, 7.976], [7.36, 8.241, 12.09], [2.859, 7.511, 6.575], [3.766, 8.66, 12.221], [9.984, 9.557, 5.976], [8.538, 0.058, 12.402], [9.77, 0.587, 6.468], [8.891, 3.682, 21.865], [1.898, 8.933, 21.872], [7.142, 10.347, 22.35], [3.642, 1.287, 23.879], [5.031, 0.928, 18.339], [6.352, 10.152, 15.52], [2.229, 4.209, 16.343], [5.393, 2.434, 23.453], [0.356, 4.547, 17.502], [7.656, 2.472, 19.765], [3.647, 8.978, 23.83], [9.47, 4.428, 15.902], [9.216, 6.413, 15.338], [1.895, 6.211, 22.062], [7.144, 6.538, 23.874], [4.063, 3.409, 15.96], [7.143, 5.097, 22.348], [1.894, 3.683, 21.867], [5.942, 1.738, 15.868], [5.396, 3.68, 21.866], [3.643, 10.346, 22.353], [2.708, 5.11, 19.548], [8.893, 8.931, 21.868], [1.881, 3.214, 19.716], [0.145, 6.538, 23.876], [5.392, 0.96, 22.064], [7.144, 1.288, 23.874], [0.205, 0.007, 20.296], [8.964, 0.787, 19.613], [2.574, 6.023, 16.977], [8.892, 2.435, 23.45], [3.645, 3.729, 23.824], [3.899, 10.092, 20.239], [1.896, 7.682, 23.454], [1.894, 0.961, 22.064], [0.143, 1.289, 23.877], [3.645, 6.536, 23.875], [0.873, 4.686, 14.954], [10.324, 2.524, 19.591], [5.652, 5.701, 16.609], [0.144, 10.348, 22.352], [3.644, 5.097, 22.348], [8.892, 4.054, 19.419], [3.569, 2.406, 20.239], [5.531, 2.067, 19.917], [3.876, 1.412, 16.711], [5.529, 3.597, 18.541], [0.178, 10.288, 15.866], [5.554, 6.545, 11.681], [5.394, 7.683, 23.45], [1.894, 2.434, 23.452], [0.143, 8.979, 23.828], [5.549, 9.445, 19.099], [6.799, 9.556, 17.42], [6.931, 0.152, 20.224], [8.894, 0.958, 22.062], [1.056, 6.09, 18.633], [5.392, 8.932, 21.865], [6.152, 3.726, 16.611], [7.415, 5.328, 20.241], [5.394, 6.209, 22.06], [2.336, 10.468, 17.415], [7.141, 8.98, 23.824], [2.486, 0.944, 15.1], [7.144, 3.731, 23.826], [6.573, 7.73, 19.648], [0.141, 3.73, 23.823], [0.143, 5.098, 22.349], [8.894, 7.683, 23.453], [8.894, 6.21, 22.062], [4.421, 9.998, 15.907], [8.412, 7.39, 20.164], [8.162, 4.044, 17.492], [4.09, 7.718, 16.08], [4.304, 8.03, 18.283], [8.984, 8.508, 17.12], [9.731, 2.414, 15.521], [0.711, 7.0, 14.061], [5.144, 5.915, 19.011], [7.708, 2.178, 13.497], [0.988, 7.994, 18.394], [1.974, 9.58, 19.434], [7.478, 4.133, 15.019], [3.119, 0.446, 12.71], [0.153, 5.053, 20.232], [0.277, 5.645, 11.905], [0.845, 0.426, 12.618], [8.86, 9.095, 19.219], [8.312, 0.237, 15.238], [9.172, 0.766, 17.643], [2.076, 8.649, 15.321], [6.788, 6.273, 14.294]]}, "structure_after_r2SCAN": {"cell_angstrom": [10.5, 10.5, 29.0], "elements": "O O O O O O Si O Si Si Si O O O O O Si Si Si O O O O O O Si Si Si O O O Si O O O O Si O O O O Si O O O O Si Si O O Si Si O O Si O O O O O Si Si Si Si O O O Si O O O Si O O Hf O O Hf Hf Hf O O O Hf O O O O Hf O O O Hf O O Hf O O O O Hf O Hf O O Hf O O O O O O Hf Hf Hf O Hf Hf O O O Hf Hf O Hf O O O Hf O Hf O O O O O O O O Hf Hf O O Hf O Eu O Pm O Pm Pm Pm O Eu O Pm O O O O O O O Pm", "tags": "01000110010010111010110110011101111010000110111101110000110000011010101022221112112112212212212122211122122221112211111112221112121121212122221111111111111111111111", "positions_angstrom": [[2.609, 7.785, 8.159], [3.901, 2.51, 11.957], [5.663, 5.964, 8.376], [4.306, 8.141, 6.21], [8.296, 1.01, 6.047], [10.212, 8.517, 12.697], [10.152, 9.965, 12.017], [8.242, 5.737, 7.371], [5.286, 4.387, 8.309], [9.444, 4.734, 11.621], [10.488, 8.053, 6.324], [6.395, 3.799, 7.3], [9.301, 3.72, 12.825], [2.153, 3.563, 5.59], [5.212, 3.784, 9.791], [1.541, 9.929, 9.021], [9.569, 0.907, 15.698], [8.825, 5.439, 5.884], [1.306, 8.308, 8.909], [3.838, 4.085, 7.648], [4.721, 1.181, 10.008], [2.343, 2.637, 17.286], [0.274, 1.742, 5.88], [8.106, 5.748, 11.794], [6.199, 10.452, 13.051], [6.728, 1.001, 6.377], [0.624, 3.317, 6.125], [4.211, 7.191, 12.19], [7.706, 7.028, 9.63], [9.998, 10.056, 10.38], [6.477, 1.127, 8.005], [5.727, 0.246, 9.165], [6.558, 2.491, 11.558], [6.708, 10.086, 10.308], [9.252, 6.552, 18.049], [6.797, 8.0, 7.395], [0.567, 3.598, 9.313], [1.538, 8.068, 5.807], [9.853, 0.628, 8.075], [2.889, 5.972, 6.135], [6.051, 10.086, 5.953], [1.598, 5.973, 10.864], [0.811, 2.013, 9.696], [4.785, 4.361, 5.231], [6.967, 8.254, 15.069], [1.682, 4.682, 9.878], [1.828, 10.148, 15.423], [0.317, 0.478, 9.346], [9.567, 6.902, 5.586], [9.697, 4.106, 10.114], [7.16, 9.883, 11.872], [7.162, 6.922, 11.119], [9.976, 4.324, 5.555], [4.895, 9.647, 8.275], [7.15, 6.618, 8.188], [6.222, 2.207, 5.394], [2.896, 6.213, 11.814], [1.229, 7.422, 10.249], [7.487, 4.775, 5.121], [0.604, 3.731, 7.679], [3.409, 4.463, 6.113], [5.507, 8.925, 6.957], [6.265, 3.812, 5.68], [5.099, 2.569, 10.894], [4.575, 6.833, 13.746], [0.049, 7.833, 7.976], [7.393, 8.252, 12.019], [2.859, 7.511, 6.575], [3.871, 8.718, 11.925], [9.984, 9.557, 5.976], [8.599, 0.114, 12.255], [9.77, 0.587, 6.468], [8.888, 3.714, 21.378], [1.895, 8.965, 21.385], [7.138, 10.379, 21.863], [3.638, 1.319, 23.392], [5.003, 0.956, 17.904], [6.376, 10.174, 15.242], [2.2, 4.177, 15.896], [5.39, 2.466, 22.966], [0.339, 4.498, 17.022], [7.65, 2.441, 19.294], [3.643, 9.01, 23.343], [9.476, 4.362, 15.377], [9.26, 6.394, 15.0], [1.891, 6.243, 21.575], [7.141, 6.57, 23.387], [4.077, 3.429, 15.604], [7.14, 5.129, 21.862], [1.89, 3.715, 21.38], [6.001, 1.778, 15.474], [5.393, 3.712, 21.379], [3.639, 10.378, 21.866], [2.665, 5.12, 18.964], [8.89, 8.963, 21.381], [1.879, 3.24, 19.231], [0.141, 6.569, 23.389], [5.388, 0.992, 21.577], [7.14, 1.32, 23.388], [0.191, 0.016, 19.844], [8.947, 0.749, 19.176], [2.428, 6.058, 16.376], [8.889, 2.466, 22.963], [3.641, 3.761, 23.337], [3.91, 10.18, 19.804], [1.892, 7.714, 22.967], [1.89, 0.993, 21.577], [0.139, 1.321, 23.39], [3.642, 6.568, 23.388], [0.892, 4.637, 14.503], [10.336, 2.556, 19.166], [5.692, 5.763, 16.3], [0.14, 10.38, 21.866], [3.64, 5.129, 21.861], [8.878, 4.003, 18.954], [3.556, 2.449, 19.778], [5.498, 2.084, 19.454], [3.873, 1.424, 16.297], [5.539, 3.656, 18.165], [0.194, 10.24, 15.423], [5.593, 6.582, 11.413], [5.391, 7.715, 22.963], [1.89, 2.466, 22.965], [0.139, 9.011, 23.341], [5.553, 9.423, 18.772], [6.778, 9.626, 17.149], [6.936, 0.138, 19.794], [8.89, 0.99, 21.575], [0.973, 6.094, 18.096], [5.388, 8.963, 21.378], [6.153, 3.752, 16.241], [7.415, 5.318, 19.758], [5.391, 6.241, 21.573], [2.36, 10.454, 16.94], [7.138, 9.012, 23.338], [2.547, 0.913, 14.646], [7.14, 3.763, 23.339], [6.612, 7.714, 19.231], [0.137, 3.762, 23.336], [0.14, 5.13, 21.862], [8.891, 7.715, 22.966], [8.891, 6.242, 21.575], [4.46, 9.957, 15.54], [8.477, 7.398, 19.656], [8.18, 3.979, 17.028], [3.994, 7.694, 15.822], [4.268, 7.983, 18.047], [8.846, 8.5, 16.626], [9.797, 2.369, 15.122], [0.695, 6.985, 13.92], [5.267, 5.922, 18.646], [7.688, 2.154, 13.366], [0.978, 7.988, 17.815], [1.964, 9.55, 18.97], [7.406, 4.168, 14.64], [3.166, 0.428, 12.394], [0.091, 5.155, 19.754], [0.301, 5.688, 11.861], [0.942, 0.353, 12.355], [8.871, 9.094, 18.764], [8.309, 0.279, 14.921], [9.272, 0.756, 17.255], [2.105, 8.649, 14.847], [6.873, 6.352, 14.108]]}, "notes_on_the_results": {"known_limit": "Where our DFT code holds a lanthanide's 4f shell in the core, it uses pslibrary's PAW files with an added f projector. That projector was set by agreement with VASP, so a repeat in VASP isn't wholly independent. "}, "run_times": ["melt and quench of 2 cells with the learned potential PET-MAD, 64 runs (164 atoms): 1,916 to 7,999 s each on 4 vCPUs (AMD EPYC, Intel Xeon).", "r²SCAN relaxation in VASP, 128 runs (164 atoms): 861 to 7,116 s each on 16 vCPUs (AMD EPYC, Intel Xeon).", "HSE06 single point in VASP, 4 runs (164 atoms): 1,146 to 2,007 s each on 16 vCPUs (AMD EPYC)."]}